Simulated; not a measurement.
{"formula": "NpCr2Ge2", "space_group": "Immm", "property": "Mössbauer parameters", "of": {"nucleus": "237Np"}, "method": {"name": "r²SCAN", "program": "dft", "known_error": "In our tests its isomer shifts missed 6 measured ones by 6 mm/s on average, of a range of 92."}, "notes": ["The parameters are for atoms at rest. They are calculated with harder PAW data than usual. Velocities are for the γ ray of 59.54 keV. The coupling is eQVzz, for the ground level's tabulated quadrupole moment Q of +3886 mb (Stone, IAEA, INDC(NDS)-0833, 2021).", "The isomer shift is against NpAl₂, from the density at the nucleus by a straight line that is fitted to the measured shifts of 6 sites. So few sites, of which only one is in a metal, make the known error itself unsure. The one of Np(VI) was missed by 16 mm/s when it was left out of the fit. We haven't compared this nucleus's calculated couplings with measured ones.", "Spin–orbit coupling is left out, which can move the gradients at and beside Np. In our tests it moved some heavy elements' by next to nothing, and Bi's in Bi₂Se₃ by over half.", "The gradients are those of the magnetic state, whose order, uneven filling of the orbitals or slight distortion can give a site a gradient or an asymmetry that the structure's symmetry forbids.", "The remaining notes are on the crystal's structure and ground state.", "A partly filled 5f shell has several states in r²SCAN, and a calculation can end in one that is up to 0.1 eV per atom above the lowest, with another gap and another ranking of the magnetic orders. In our tests, r²SCAN's volumes for metals with moments on uranium, plutonium or americium ran from 6% too small to 15% too large. An order of the 5f electrons can distort a crystal far more here than it really does: in our tests it strained a cubic one by 3.5%.", "The ground state's moments on neptunium are the spins alone, without the orbital moments that spin–orbit coupling brings. The real moments on neptunium, and their order, may be quite different, and in many such metals they vanish.", "DFT can miss strong correlation in the 5f bands of neptunium, so the real states at the Fermi level may be quite different.", "r²SCAN can give a metal moments that are too large, or that the real one lacks, and can choose the wrong order.", "r²SCAN's large moments on Cr made several metals' volumes over 5% too large in our tests."], "caution": "The crystal's structure or ground state is in some doubt; see the notes after the results.", "structure": {"cell": {"a": 3.899, "b": 4.177, "c": 11.285}, "sites": [["Np", "2a", 0, 0, 0], ["Cr", "4j", 0.5, 0, 0.2436], ["Ge", "4i", 0, 0, 0.3876]], "relaxed_in": "r²SCAN", "starting_structure": "a calculated one from the Materials Project"}, "values": {"sites": {"Np": {"isomer_shift_mm_per_s": 16, "quadrupole_coupling_mm_per_s": null}}}, "ground_state": {"method": "r²SCAN", "program": "dft", "energy_above_hull_meV_per_atom": 0, "magnetic_order": "antiferromagnetic", "kind_of_order_is_decided_in_this_method": false}, "notes_on_the_results": {"notes": ["At Np the calculation gives a quadrupole coupling eQVzz of −10.83 mm/s, from Vzz = −5.53 along c and η = 0.40, with Vzz in 10²¹ V/m².", "No quadrupole coupling is given as a value, since the f shell may be partly filled, and this calculation can't be relied on for which of its orbitals are filled.", "No hyperfine field is given, since at Np it usually comes mostly from the 5f electrons' orbital moment, which needs spin–orbit coupling.", "The remaining notes are on the crystal's structure and ground state.", "The crystal's relaxation began in space group I4/mmm with 5 atoms in the primitive cell, and didn't keep that symmetry.", "The magnetic order is undecided, since the states that were compared may fill their orbitals differently.", "An earlier run with moments ended about 17 meV per atom below the ground state that is given, in a state of the electrons that the final runs didn't find again. So the crystal's energy is probably too high by about that, and the differences between its magnetic orders are in doubt."]}, "run_times": {"this_property": ["r²SCAN single point with electric field gradients, 2 runs (10 atoms, spin-polarised, 800 eV cutoff): 1.7 min (968 k-points) and 2.5 min (2,100 k-points) on 16 vCPUs (AMD EPYC)."]}}